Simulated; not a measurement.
{"formula": "Ba2CuF6", "space_group": "Cmce", "property": "orbital make-up of the electronic states", "method": {"name": "r²SCAN, with Löwdin's projections of the states", "program": "our DFT code", "known_error": "In our tests on 61 crystals, our DFT code and VASP agreed within 0.05 eV on a centre and 1 point on a share nine times in ten, but another choice of orbitals often changes a share by 10 to 60% of itself, and typically moves a centre by 0.1 eV, or by 0.3 for an early metal's d and 0.7 for a metal's p."}, "notes": ["Our DFT code projects the states on free atoms' orbitals, made orthogonal by Löwdin's method, and our own script averages over energy, so counts and shares are approximate.", "A shell's centre is the mean energy of the middle 80% of its filled states, over all its element's atoms, and its marks are the means around their 10% and 90% points. Its count includes its share of the bonds, so a formally empty shell has one too.", "What a shell has below the lowest energy that is counted, as in the 2s bands of N, O and F, is left out, so its count can be short.", "Energies are from the valence-band top, and states are counted down to −12 eV, or −17 for Ba 5p. A shell may have gaps between its marks, so its centre is a mean and needn't be a level. Weight in a distant band can pull a mark far out, and the centre too.", "The shares of the highest filled and the lowest empty state are means over any states that are degenerate with them. Those within 0.3 eV can differ, since a flatter band nearby can outweigh that state.", "The rest of the states lies in shells that aren't named, such as most elements' outer s, or in no orbital, as between the atoms. Most metals' empty p shells aren't projected on, so their neighbours' counts and shares take in part of that weight.", "The empty d shell of Ba is projected on for the shares, and not for the counts.", "The d shell of Ba is wide enough to take in part of the neighbours' states, so its weight in the filled states can be too high.", "These states are calculated without spin–orbit coupling, which would split Ba 5p.", "The remaining notes are on the crystal's structure and ground state.", "r²SCAN can choose the wrong magnetic order, or give one to a crystal that really has none."], "caution": "The crystal's structure or ground state is in some doubt; see the notes after the results.", "values": {"filled_shells": {"Ba 5p": {"electrons_per_atom": 5.9, "centre_eV": -10.63, "lower_mark_eV": -10.8, "upper_mark_eV": -9.4}, "Cu 3d": {"electrons_per_atom": 9.1, "centre_eV": -1.98, "lower_mark_eV": -5.0, "upper_mark_eV": -0.6}, "F 2p": {"electrons_per_atom": 5.8, "centre_eV": -3.53, "lower_mark_eV": -5.2, "upper_mark_eV": -2.2}}, "shares_within_0.3_eV_of_the_valence_band_top_percent": {"Cu 3d": 78, "F 2p": 17, "the rest": 5}, "shares_within_0.3_eV_of_the_conduction_band_bottom_percent": {"Cu 3d": 72, "F 2p": 25, "Ba 5d": 1, "the rest": 3}, "shares_of_the_highest_filled_state_percent": {"Cu 3d": 76, "F 2p": 17, "the rest": 7}, "shares_of_the_lowest_empty_state_percent": {"Cu 3d": 72, "F 2p": 23, "Ba 5d": 1, "the rest": 4}, "other_spins_edge_below_the_valence_band_top_eV": 0.38, "other_spins_edge_above_the_conduction_band_bottom_eV": 3.44, "top_and_bottom_have_opposite_spins": false}, "structure": {"cell": {"a": 15.785, "b": 5.831, "c": 5.924}, "sites": [["Ba", "8d", 0.35, 0, 0], ["Cu", "4a", 0, 0, 0], ["F", "8d", 0.1188, 0, 0], ["F", "8e", 0.25, 0.248, 0.25], ["F", "8f", 0, 0.2843, 0.1687]], "relaxed_in": "r²SCAN", "starting_structure": "a measured one from the Crystallography Open Database"}, "ground_state": {"method": "r²SCAN", "program": "our DFT code", "energy_above_hull_meV_per_atom": 0, "magnetic_order": "ferromagnetic", "kind_of_order_is_decided_in_this_method": false}, "notes_on_the_results": {"notes": ["The highest energy at which Ba 5p holds most of the states is −10.30 eV, and the next band begins 3.95 eV above that.", "The remaining notes are on the crystal's structure and ground state.", "The crystal's relaxation moved far from the starting structure.", "The magnetic order is undecided, since the lowest states are too close to rank with confidence.", "Without a U, the gap in r²SCAN of a compound with moments on an open d shell can be several times too narrow."]}, "run_times": {"this_property": ["Our DFT code, r²SCAN single point with density of states, 2 runs (18 atoms, 5×5×5 k-mesh, 10×10×10 k-mesh for the density of states, spin-polarised): 48 to 70 s each on 16 vCPUs.", "Of these, the runs added for the analysis of the shells used 13 vCPU-minutes.", "Of these, the runs added for the analysis of the band edges used 19 vCPU-minutes."]}}